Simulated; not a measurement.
{"formula": "TiSi2O6", "space_group": "C2/c", "property": "point defect", "of": {"defect": "Al on Si's site"}, "method": {"name": "HSE06 supercell at one k-point, with the atoms held where r²SCAN left them after a search in PBEsol, and corrected for its size", "program": "VASP 6.6.1, with our DFT code for the band gap and the permittivities, and pydefect 0.10.1 for the correction", "known_error": "Only two deep acceptors' levels were checked, which were 0.06 and 0.13 eV deeper than measured; it binds localised holes less deeply than our study in r²SCAN, by up to 2 eV in the widest gaps."}, "notes": ["Charges from +1 to −1 were calculated, in a supercell of 72 atoms whose images lie 9.6 Å apart. There, at one mean-value k-point, away from Γ, VASP relaxed eight defect structures with PBEsol, and then, with r²SCAN, the best at each charge that the defect held. A relaxation stops, often at its first step in the second functional, once it is predicted to gain under 4 meV more in the first or 8 meV in the second, and that gain is counted. One that runs out of steps may have up to 50 meV left. The size correction (after Kumagai and Oba) uses a static permittivity of 7.9 to 10.0 by axis.", "Only the nearest neighbours are listed, so longer bonds may be left out.", "In such a compound of Ti, HSE06's gap may be too wide as well as too narrow, and the levels' depths err with it.", "The remaining notes are on the crystal's structure and ground state.", "In a wide-gap oxide of Ti, V, Nb, Ta, Mo or W, the gap in r²SCAN is typically 0 to 15% below the measured edge of absorption, by our tests."], "values": {"host_band_gap_eV": 5.21, "stable_charges": [0, -1], "further_charges_may_be_stable": true, "transition_levels": [{"charges": "0/-1", "above_valence_band_eV": 0.82, "below_conduction_band_eV": 4.4}]}, "structure": {"cell": {"a": 9.615, "b": 8.729, "c": 5.312, "beta": 109.93}, "sites": [["Ti", "4e", 0, 0.1083, 0.25], ["Si", "8f", 0.2017, 0.4164, 0.2499], ["O", "8f", 0.1166, 0.0697, 0.6332], ["O", "8f", 0.1397, 0.2422, 0.2226], ["O", "8f", 0.1419, 0.4931, 0.9574]], "relaxed_in": "r²SCAN", "starting_structure": "a calculated one from the Materials Project"}, "ground_state": {"method": "r²SCAN", "program": "our DFT code", "energy_above_hull_meV_per_atom": 24, "magnetic_order": "none"}, "notes_on_the_results": {"notes": ["VASP then ran HSE06 on three of the defect's structures and on the perfect cell, with the atoms held. Those are the states that were stable in r²SCAN or might become so, and the hybrid hasn't tested any other charge. The valence-band top is the perfect cell's highest level, moved by r²SCAN's step from its k-point to the true top, and the gap of 5.2 eV is HSE06's by our DFT code.", "As the Fermi level rises through the gap, the defect's charge goes from 0 to −1. (0/−1) lies 0.82 eV above the valence-band top and 4.40 eV below the conduction-band bottom. No positive state was found to be stable in the gap (but no starting structure put a second hole into the first one's distortion).", "Counting from the valence-band top, the study from r²SCAN's energies, in the same gap, has (0/−1) at 1.59 eV. That study's energy at a charge of 0 isn't plain r²SCAN's, whose self-interaction tends to spread a carrier. The trapped hole's energy is taken from its orbital, as calculated in the same structure without that carrier.", "At a charge of −1, it has 4 O at 1.69 to 1.78 Å, where Si had 4 O at 1.61 to 1.65 Å. At a charge of 0, with one unpaired electron and 71% of the atoms' spin on one O, it has 4 O at 1.69 to 1.82 Å, where Si had 4 O at 1.61 to 1.65 Å.", "With self-interaction taken out, the study in r²SCAN traps a hole 1.59 eV from the valence-band top, at a charge of 0. Methods can differ by half an eV or more on such a carrier, even on one structure."]}, "run_times": {"this_property": ["Our DFT code, r²SCAN single point (18 atoms, 48 k-points): 3 s on 16 vCPUs (AMD EPYC).", "Our DFT code, HSE06 single point with band energies (18 atoms, 30 k-points, bands at 3 k-points): 72 s on 16 vCPUs (Intel Xeon).", "Our DFT code, r²SCAN single point with band energies (18 atoms, 96 k-points, bands at 4 k-points): 2 s on one H100 GPU.", "Our DFT code, r²SCAN DFPT Γ-point phonons, permittivity and Born charges with their ground state (18 atoms, 48 k-points, further k-points of its own for the field's response): 4 s on one H100 GPU.", "pydefect, finite-size charge corrections, 17 runs: 2 to 5 s each on 4 vCPUs, summing to 50 s.", "Its runs, timed or not, include those on the perfect crystal, and the semilocal search for the defect's structures."]}}